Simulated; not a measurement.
{"formula": "EuO", "space_group": "Fm-3m", "property": "magnetic moments under pressure", "method": {"name": "r²SCAN, from cells of slightly less and more volume with the shape and atoms relaxed, at 0 K", "program": "dft", "known_error": "In our tests of r²SCAN on three strongly magnetic metals, the net moment's fall with pressure was within 12% of the measured one in two of them, but three times too small in YFe₂, and in 29 crystals whose d ln m/d ln V was 1 or more, another meta-GGA found no magnetic order in half, and typically differed by a factor of two in the rest."}, "notes": ["The remaining notes are on the crystal's structure and ground state.", "r²SCAN can make the volume of a compound of divalent Eu 5% too small.", "Going by its formulas, the lowest mixture of competing phases holds more trivalent Eu than the crystal does. r²SCAN binds that ion too weakly, and so puts the crystal too low against that mixture, by up to about 90 meV per atom.", "r²SCAN can choose the wrong magnetic order in a metal."], "caution": "The crystal's structure or ground state is in some doubt; see the notes after the results.", "values": {"log_moment_slope_with_log_volume": 0.05, "hydrostatic_bulk_modulus_GPa": 105}, "measured": ["The measured bulk modulus is 92 ± 6 GPa, at 78 K, from the elastic constants, on a single crystal (Shapira and Reed, Journal of Applied Physics, 1969).", "Another published value of the bulk modulus is 118 GPa, with a pressure derivative of 2.2 (quoted by Wan et al., arXiv:1003.2039, 2010).", "Crystals usually soften as they warm, so a modulus that is measured at room temperature tends to lie below the true one at 0 K.", "A bulk modulus that is fitted to volumes under pressure depends on how fast the fit lets it rise with pressure, and can be off by several per cent. At room temperature it also tends to lie below its value at 0 K.", "Measured: bulk modulus 118 GPa (high-pressure compression).", "Measured: bulk modulus 97 GPa (halite, static compression)."], "structure": {"cell": {"a": 5.047}, "sites": [["Eu", "4a", 0, 0, 0], ["O", "4b", 0.5, 0.5, 0.5]], "relaxed_in": "r²SCAN", "starting_structure": "a measured one from the Crystallography Open Database"}, "ground_state": {"method": "r²SCAN", "program": "dft", "energy_above_hull_meV_per_atom": 0, "magnetic_order": "ferromagnetic"}, "notes_on_the_results": {"notes": ["With 2% less and more volume (steps of 0.02 in ln V), and the shape and atoms relaxed, in the same magnetic order, the pressure changes by +2.20 and −2.01 GPa, which is a bulk modulus of 105 GPa.", "The integral of the spin density's size, which is 3.60 μB per atom, changes by −0.10% when squeezed and by +0.08% when stretched, so d ln m/d ln V is 0.05. The net moment changes by −0.007 and +0.006 μB per formula unit.", "The remaining notes are on the crystal's structure and ground state.", "Its volume ends 6% smaller than in the measured structure from which it began, which is beyond the usual error.", "r²SCAN puts europium's filled 4f states too high, which often closes a gap, and then makes its magnetic order unreliable. In that functional the crystal's electrons nearly fill whole bands, so the real one may well be a semiconductor."]}, "run_times": {"this_property": ["r²SCAN relaxation in a fixed cell, 3 runs (2 atoms, 19×19×19 k-mesh, spin-polarised, 1 step): 10 to 13 s each on 4 vCPUs (AMD EPYC), summing to 35 s."]}}